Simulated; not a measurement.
{"formula": "Na2PbMgF6", "space_group": "R3", "property": "orbital make-up of the electronic states", "method": {"name": "r²SCAN, with Löwdin's projections of the states", "program": "our DFT code", "known_error": "In our tests on 61 crystals, our DFT code and VASP agreed within 0.05 eV on a centre and 1 point on a share nine times in ten, but another choice of orbitals often changes a share by 10 to 60% of itself, and typically moves a centre by 0.1 eV, or by 0.3 for an early metal's d and 0.7 for a metal's p."}, "notes": ["Our DFT code projects the states on free atoms' orbitals, made orthogonal by Löwdin's method, and our own script averages over energy, so counts and shares are approximate.", "A shell's centre is the mean energy of the middle 80% of its filled states, over all its element's atoms, and its marks are the means around their 10% and 90% points. Its count includes its share of the bonds, so a formally empty shell has one too.", "What a shell has below the lowest energy that is counted, as in the 2s bands of N, O and F, is left out, so its count can be short.", "Energies are from the valence-band top, and states are counted down to −12 eV, or −17 for Pb 6s. A shell may have gaps between its marks, so its centre is a mean and needn't be a level. Weight in a distant band can pull a mark far out, and the centre too.", "The shares of the highest filled and the lowest empty state are means over any states that are degenerate with them. Those within 0.3 eV can differ, since a flatter band nearby can outweigh that state.", "The rest of the states lies in shells that aren't named, such as most elements' outer s, or in no orbital, as between the atoms. Most metals' empty p shells aren't projected on, so their neighbours' counts and shares take in part of that weight.", "These states are calculated without spin–orbit coupling, which would split Pb 6p.", "The remaining notes are on the crystal's structure and ground state.", "Without spin–orbit coupling, the gap in r²SCAN of a halide of Tl or Pb is typically about 10% too narrow.", "With spin–orbit coupling a gap in r²SCAN is usually too narrow, so it needn't be nearer the real one than the gap without."], "values": {"filled_shells": {"Pb 6s": {"electrons_per_atom": 1.9, "centre_eV": -4.38, "lower_mark_eV": -6.3, "upper_mark_eV": -0.1}, "Pb 6p": {"electrons_per_atom": 0.7, "centre_eV": -3.2, "lower_mark_eV": -3.9, "upper_mark_eV": -2.3}, "F 2p": {"electrons_per_atom": 5.8, "centre_eV": -2.42, "lower_mark_eV": -3.6, "upper_mark_eV": -1.6}}, "shares_within_0.3_eV_of_the_valence_band_top_percent": {"F 2p": 66, "Pb 6s": 31, "the rest": 3}, "shares_within_0.3_eV_of_the_conduction_band_bottom_percent": {"Pb 6p": 67, "F 2p": 9, "the rest": 23}, "shares_of_the_highest_filled_state_percent": {"F 2p": 67, "Pb 6s": 32, "the rest": 2}, "shares_of_the_lowest_empty_state_percent": {"Pb 6p": 66, "F 2p": 8, "the rest": 26}}, "structure": {"cell": {"a": 5.696, "c": 15.016}, "sites": [["Na", "3a", 0, 0, 0], ["Na", "3a", 0, 0, 0.4893], ["Pb", "3a", 0, 0, 0.2119], ["Mg", "3a", 0, 0, 0.6984], ["F", "9b", 0.0166, 0.2783, 0.6106], ["F", "9b", 0.0145, 0.6377, 0.4309]], "relaxed_in": "r²SCAN", "starting_structure": "a calculated one from the Alexandria database"}, "ground_state": {"method": "r²SCAN", "program": "our DFT code", "energy_above_hull_meV_per_atom": 58, "magnetic_order": "none"}, "run_times": {"this_property": ["Our DFT code, r²SCAN single point with density of states (10 atoms, 6×6×6 k-mesh, 12×12×12 k-mesh for the density of states): 32 s on 16 vCPUs (Intel Xeon)."]}}